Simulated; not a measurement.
{"formula": "Co3CuGa4", "space_group": "P4/mmm", "property": "magnetic ground state among collinear orders", "method": {"name": "r²SCAN", "program": "dft", "known_error": "On metals of V to Ni other than oxides and halides in our tests, it told rightly whether a magnet has a net moment or is an antiferromagnet in 82 of 96, made strong magnets' net moments 14% too large on average, and gave moments to 13 of 22 that have no magnetic order. Its competing phases and elements may have used any of our builds. Put on one zero, their energies agreed within 0.13 meV per atom in nine of ten, but about one magnetic run in fifty ended in another state."}, "notes": ["The moments are spins alone, and a site's is that within a sphere whose radius is about 0.4 of its atom's shortest bond.", "A label such as Co1 counts that element's sites, in the structure's order.", "r²SCAN puts the magnetic metals Cr, Fe and Co too low in energy beside many of their compounds, so one that has been made can seem unstable, most of all where that element is among its competing phases.", "Plain r²SCAN's moments in the antiferromagnetic metals that we tested were about right where the measured ones are large, but 1 to 2 μB too high where those are about 2 μB or less. Plain r²SCAN also gives moments, small or large, to many metals that have no magnetic order."], "caution": "Some of these results are doubtful; see the notes after them.", "values": {"magnetic_order": "antiferromagnetic", "kind_of_order_is_decided_in_this_method": true, "net_moment_μB_per_formula_unit": 0.0, "site_moments_μB": {"Co1": [0.66, -0.66], "Co2": [0.81, -0.81]}, "list_of_orders": [{"order": "the ground state's order (spins opposed in all of the Co1–Co2 pairs at 2.84 Å, none of the Co1–Co1 pairs at 2.87 Å and all of the Co2–Co2 pairs at 5.93 Å)", "energy_meV_per_magnetic_atom": -2.6}, {"order": "parallel spins (0.2 to 0.7 μB on Co)", "energy_meV_per_magnetic_atom": 0}, {"order": "spins opposed in half of the Co1–Co2 pairs at 2.84 Å, none of the Co1–Co1 pairs at 2.87 Å and all of the Co2–Co2 pairs at 5.93 Å", "energy_meV_per_magnetic_atom": 8.9}]}, "structure": {"cell": {"a": 2.874, "c": 11.645}, "sites": [["Co", "1a", 0, 0, 0], ["Co", "2g", 0, 0, 0.2437], ["Cu", "1b", 0, 0, 0.5], ["Ga", "2h", 0.5, 0.5, 0.1217], ["Ga", "2h", 0.5, 0.5, 0.3632]], "relaxed_in": "r²SCAN", "starting_structure": "a calculated one from the Alexandria database"}, "ground_state": {"method": "r²SCAN", "program": "dft", "energy_above_hull_meV_per_atom": 43}, "notes_on_the_results": {"notes": ["By their coarse meshes of k-points, the list's energies can be several meV off.", "Spins are opposed in all of the Co1–Co2 pairs at 2.84 Å and in none of the Co1–Co1 pairs at 2.87 Å. The spins form alternating (001) layers, 2.8 to 6.0 Å apart.", "This is the lowest state found from 15 collinear starts. The list's distances and energies, per Co, are from rougher runs with fewer k-points, on the structure relaxed from parallel spins. With the two compared states relaxed and with the full k-points, this state lies 4.5 meV per Co below the state that parallel spins led to. The list leaves out further states, from +10.3 up."]}}